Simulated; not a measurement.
{"formula": "Zn4SeS3", "space_group": "P-43m", "property": "point defect", "of": {"defect": "Li on Zn's site"}, "method": {"name": "HSE06 supercell at one k-point, with the atoms relaxed from where r²SCAN left them after a search in PBEsol, and corrected for its size, with r²SCAN's changes of energy in a larger supercell of 96 atoms", "program": "VASP 6.6.1, with our DFT code for the band gap and the permittivities, and pydefect 0.10.1 for the correction", "known_error": "Only two deep acceptors' levels were checked, which were 0.06 and 0.13 eV deeper than measured; it binds localised holes less deeply than our study in r²SCAN, by up to 2 eV in the widest gaps; those tests had no larger supercell and no relaxation in the hybrid."}, "notes": ["Charges from +1 to −1 were calculated, in a supercell of 48 atoms whose images lie 9.5 Å apart. There, at one mean-value k-point, away from Γ, VASP relaxed ten defect structures with PBEsol, and then, with r²SCAN, the best at each charge that the defect held. A relaxation stops, often at its first step in the second functional, once it is predicted to gain under 4 meV more in the first or 8 meV in the second, and that gain is counted. One that runs out of steps may have up to 50 meV left. The size correction (after Kumagai and Oba) uses a static permittivity of 8.8.", "This Li has no valence electron left to give once the defect's charge is −1, so at +1 the further holes are on the host's atoms, some of which may have formed a new bond. Only the nearest neighbours are listed, so longer bonds may be left out.", "The remaining notes are on the crystal's structure and ground state.", "The gap in r²SCAN is typically 20 to 30% too narrow, by our tests."], "caution": "Some of these results are doubtful; see the notes after them.", "values": {"host_band_gap_eV": 3.03, "stable_charges": null, "transition_levels": [{"charges": "+1/-1", "above_valence_band_eV": null, "below_conduction_band_eV": null}]}, "structure": {"cell": {"a": 5.459}, "sites": [["Zn", "4e", 0.2563, 0.2563, 0.2563], ["Se", "1a", 0, 0, 0], ["S", "3c", 0, 0.5, 0.5]], "relaxed_in": "r²SCAN", "starting_structure": "an ordered model of a disordered alloy, made by putting other elements into a structure from the Materials Project or the Crystallography Open Database and relaxing it with the learned potential PET-OMat"}, "ground_state": {"method": "r²SCAN", "program": "our DFT code", "energy_above_hull_meV_per_atom": 8, "magnetic_order": "none"}, "notes_on_the_results": {"notes": ["VASP then relaxed the perfect cell and four of the defect's structures in HSE06, on the same lattice. The perfect cell's atoms hardly moved. The valence-band top is the perfect cell's highest level, moved by r²SCAN's step from its k-point to the true top, and the gap of 3.0 eV is HSE06's by our DFT code.", "With r²SCAN, VASP also relaxed the states that are stable or nearly so in a larger supercell, of 96 atoms whose images lie 13.4 Å apart, and corrected them likewise. That changed their energies by −0.07 eV at +1, −0.04 eV at 0 and −0.01 eV at −1. HSE06 wasn't run in that cell, and its energies at those charges are given the same changes.", "As the Fermi level rises through the gap, the defect's charge seems to go from +1 to −1. (+1/−1) isn't settled: at a charge of 0, the study in r²SCAN, with self-interaction taken out, traps its hole, and the hybrid binds it less than that study does, and by under 0.6 eV if at all, starting from a structure from that study. Whatever that state's energy, the charges +1 and −1 cross 0.19 eV above the valence-band top and 2.84 eV below the conduction-band bottom, so the acceptor level is at least that deep. The charge of +1 may not be stable at all, since the state at a charge of 0 may lie lower.", "Counting from the valence-band top, the study from r²SCAN's energies, in the same gap, has (0/−1) at 0.36 eV. That study's energy at a charge of 0 isn't plain r²SCAN's, whose self-interaction tends to spread a carrier. The trapped hole's energy is taken from its orbital, as calculated in the same structure without that carrier.", "At a charge of −1, it has 3 S at 2.36 Å and 1 Se at 2.44 Å, where Zn had 3 S at 2.34 Å and 1 Se at 2.42 Å. At a charge of +1, it has 3 S at 2.25 to 2.38 Å and 1 Se at 2.49 Å, where Zn had 3 S at 2.34 Å and 1 Se at 2.42 Å, and lies 0.5 Å off the site, and one S atom has moved 0.9 Å off its site.", "The defect's own relaxation in HSE06 gained 0.02 eV at +1 and 0.01 eV at −1. With self-interaction taken out, the study in r²SCAN traps a hole 0.36 eV from the valence-band top, at a charge of 0. Methods can differ by half an eV or more on such a carrier, even on one structure.", "These further numbers aren't settled. A state at a charge of 0 isn't counted, since a carrier is bound less than in r²SCAN with its self-interaction taken out. If it is counted, then by HSE06's own states, at +1, 0 and −1, the metastable (0/−1) lies 0.11 eV above the valence-band top. The energy of so spread a hole depends on the cell. At its one k-point, the perfect crystal's highest filled level lies 0.50 eV below the valence-band top, and the hole gains up to 0.13 eV by exchange with itself.", "No starting structure put a second hole into the first one's distortion, so a state with two may lie lower than any here, which would deepen its level or add one.", "HSE06 often makes so wide a gap too narrow, by a few tenths of an eV or, in the widest, by over 2 eV, so levels may lie further from one edge or both than is given, and one just inside the true gap may be missed."]}, "run_times": {"this_property": ["Our DFT code, r²SCAN single point (8 atoms, 54 k-points): 4 s on 4 vCPUs (AMD EPYC).", "Our DFT code, HSE06 single point with band energies (8 atoms, 54 k-points, bands at 1 k-point): 17 s on 16 vCPUs (AMD EPYC).", "Our DFT code, r²SCAN single point with band energies (8 atoms, 108 k-points, bands at 4 k-points): 7 s on 4 vCPUs (AMD EPYC).", "Our DFT code, r²SCAN DFPT Γ-point phonons, permittivity and Born charges with their ground state (8 atoms, 5×5×5 k-mesh, 5×5×5 k-mesh for the density and further k-points of its own for the field's response): 19 s on 16 vCPUs (AMD EPYC).", "pydefect, finite-size charge corrections, 20 runs: 2 to 3 s each on 4 vCPUs, summing to 46 s.", "Its runs, timed or not, include those on the perfect crystal, and the semilocal search for the defect's structures."]}}